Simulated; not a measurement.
{"formula": "Ni2Si(P2O7)2", "space_group": "C2/c", "property": "magnetic ordering temperature, exchange couplings and magnons", "method": {"name": "r²SCAN+U (U = 2.4 eV on Ni) fit to collinear orders' energies, with a classical Monte Carlo", "program": "The DFT code and UppASD 6.0.2", "known_error": "On oxides and fluorides with a U it was mostly too low, and came within a quarter of the measured ordering temperature for 7 of 9 in our first test but only 1 of 11 in a second, where it gave 0.1 to 2 times the measured one, and it was far too high for a ferromagnetic iodide."}, "notes": ["The couplings are from the energies of collinear orders, with the relaxed crystal held. 14 runs were made, in cells of up to 84 atoms. The k-meshes have 12 to 25 points.", "The Curie–Weiss temperature is much rougher than an ordering temperature, and can have the wrong sign where couplings compete.", "A coupling's neighbours are the number of such pairs that an atom of its first site has, on average.", "With the same couplings, quantum spins S would have mean-field and Curie–Weiss temperatures (S + 1)/S times as large as these classical ones.", "With a U the couplings and magnons may still be too strong. Classical spins order too low, which can hide that in the temperature.", "The remaining notes are on the crystal's structure and ground state.", "In our tests on oxides of divalent Mn or Ni, the gap in r²SCAN with a U was mostly too narrow, by up to 1.8 eV.", "r²SCAN+U can choose the wrong magnetic order, or give one to a crystal that really has none."], "caution": "Some of these results are doubtful; see the notes after them.", "values": {"neel_temperature_K": 3.5, "mean_field_temperature_K": 8.6, "curie_weiss_temperature_K": 0.12, "model_keeps_the_order": true, "magnon_bandwidth_meV": 3.1, "fastest_magnon_speed_km_per_s": 0.7, "mean_spins_with_what_they_induce_μB": {"Ni": 2.0}, "chief_couplings": [{"pair": "Ni–Ni", "distance_Å": 3.32, "neighbours": 1, "spins": "parallel", "J_meV": 0.86}, {"pair": "Ni–Ni", "distance_Å": 3.83, "neighbours": 2, "spins": "opposed", "J_meV": -0.54}, {"pair": "Ni–Ni", "distance_Å": 4.91, "neighbours": 2, "spins": "parallel", "J_meV": 0.08}, {"pair": "Ni–Ni", "distance_Å": 5.05, "neighbours": 1, "spins": "parallel", "J_meV": 0.11}, {"pair": "Ni–Ni", "distance_Å": 6.28, "neighbours": 2, "spins": "opposed", "J_meV": -0.02}, {"pair": "Ni–Ni", "distance_Å": 7.01, "neighbours": 2, "spins": "opposed", "J_meV": 0.01}]}, "structure": {"cell": {"a": 16.93, "b": 4.91, "c": 12.22, "beta": 103.63}, "sites": [["Ni", "8f", 0.2476, 0.1498, 0.129], ["Si", "4e", 0, 0.8385, 0.25], ["P", "8f", 0.1267, 0.3683, 0.6365], ["P", "8f", 0.1365, 0.1663, 0.4158], ["O", "8f", 0.0456, 0.353, 0.6776], ["O", "8f", 0.0642, 0.0299, 0.3318], ["O", "8f", 0.0955, 0.2172, 0.5186], ["O", "8f", 0.1442, 0.3404, 0.1201], ["O", "8f", 0.1544, 0.4305, 0.3678], ["O", "8f", 0.1946, 0.1968, 0.7073], ["O", "8f", 0.2056, 0.0318, 0.9553]], "relaxed_in": "r²SCAN+U (U = 2.4 eV on Ni)", "starting_structure": "a measured one from the Crystallography Open Database"}, "ground_state": {"method": "r²SCAN+U", "program": "dft", "energy_above_hull_meV_per_atom": 0, "magnetic_order": "antiferromagnetic"}, "notes_on_the_results": {"notes": ["They are fitted to E = −Σ J e·e over pairs of unit vectors, so a positive J favours parallel spins. There are 7 couplings, out to 8.4 Å, which take in those of longer bonds. Of the couplings, 1 is too small to tell from none, and taken as none. The fit has no separate term for one bond within that reach. The fit misses the energies by 0.00 meV per spin, where those energies span 2.1 meV per spin.", "All of one atom's couplings add up to: Ni +2.22 meV. In such a sum each counts as positive where it favours this order. In the model, parallel spins lie 1.1 meV per spin above this order, with the structure held.", "In the model this order is stable against every small turn, so no spiral, canting or other order lies lower.", "In one direction its order has next to no stiffness, since its layers or chains are hardly coupled or since couplings cancel, and a lone layer or chain of such spins never quite orders. So the Monte Carlo's figure is only an estimate: the temperature at which the order spreads across the finite sample that was simulated, or across one of its layers. Whether and where the real crystal orders would depend on its anisotropy and on quantum fluctuations, which are left out.", "The magnons are from linear spin-wave theory without anisotropy. The long waves' speed in the slowest direction couldn't be settled."]}, "run_times": {"this_property": ["r²SCAN+U single point, 14 runs (spin-polarised): from 9 s (42 atoms, 25 k-points) to 36 s (84 atoms, 12 k-points) on 16 vCPUs (AMD EPYC), summing to 6.0 min.", "UppASD, classical Heisenberg Monte Carlo temperature scan with the model's ground state and spin waves (4 spins and 20 couplings per cell, supercells of some thousands of spins): 38 s on 16 vCPUs (AMD EPYC).", "Together these used 1.8 vCPU-hours."]}}